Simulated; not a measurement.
{"formula": "Cd2Sn2AsP3", "space_group": "C2", "property": "self-trapping of a carrier as a small polaron", "of": {"carrier": "hole"}, "method": {"name": "r²SCAN+rVV10 supercell at one k-point, searched from several distortions in PBEsol, with the carrier's self-interaction avoided by taking its energy from an orbital of the distorted, neutral cell and its forces from a run with a twentieth of it", "program": "VASP 6.6.1, with our DFT code for the permittivities", "known_error": "In 34 cases in oxides and halides, of which only three were free holes, it agreed with measurement on whether a carrier traps itself."}, "notes": ["Only a few of the crystal's bonds and sites were distorted, so a trap elsewhere isn't ruled out.", "The values leave out spin–orbit coupling."], "caution": "Some of these results are doubtful; see the notes after them.", "values": {"trapping_energy_eV": 0.0}, "structure": {"cell": {"a": 13.079, "b": 5.939, "c": 5.977, "beta": 116.97}, "sites": [["Cd", "4c", 0.1297, 0, 0.8697], ["Sn", "4c", 0.1256, 0.511, 0.3785], ["As", "2a", 0, 0.2561, 0], ["P", "2b", 0, 0.751, 0.5], ["P", "4c", 0.2505, 0.2596, 0.7409]], "relaxed_in": "r²SCAN+rVV10", "starting_structure": "a calculated one from the Open Quantum Materials Database"}, "ground_state": {"method": "r²SCAN+rVV10", "program": "our DFT code", "energy_above_hull_meV_per_atom": 2, "magnetic_order": "none"}, "notes_on_the_results": {"notes": ["The supercell has 48 atoms, and its images lie 11.1 Å apart. In that cell, at one mean-value k-point, away from Γ, VASP relaxed three starting distortions with PBEsol, in which none bound the hole, and then the likeliest of them with r²SCAN+rVV10. In r²SCAN+rVV10, at that k-point, the undistorted cell's highest filled orbital is 44% on P, 27% on As, 15% on Cd and 13% on Sn, counting only what lies within spheres about the atoms.", "No self-trapped hole was found. From the likeliest starting structure it spread too far to count as localised in both functionals, even when the forces that it exerts on the atoms were artificially increased. So the trapping energy is given as 0. A large polaron, wider than the cell, isn't ruled out.", "A starting distortion around a single atom was calculated for P and As, and for no other element. The valence-band top is mixed with Cd's 4d levels, which r²SCAN+rVV10 puts too high. That favours a free hole, so a hole that would trap itself may have been missed.", "The remaining notes are on the crystal's structure and ground state.", "At its size, the gap in r²SCAN+rVV10 is typically 20 to 40% too narrow, by our tests, and can be under half the real one."]}, "run_times": {"this_property": ["Our DFT code, r²SCAN single point, 2 runs (8 atoms): 12 s (48 k-points) and 27 s (200 k-points) on 4 vCPUs.", "Our DFT code, r²SCAN single point with band energies, 2 runs (8 atoms, 128 k-points): 17 s (bands at 5 k-points) and 34 s (bands at 194 k-points) on 4 vCPUs (Intel Xeon 6975P-C).", "Our DFT code, r²SCAN DFPT Γ-point phonons, permittivity and Born charges with their ground state (8 atoms, 200 k-points, further k-points of its own for the field's response): 20 min on 4 vCPUs (Intel Xeon Platinum 8259CL)."]}}